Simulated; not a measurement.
{"formula": "Pd3AuGa2", "space_group": "Ibam", "property": "Mössbauer parameters", "of": {"nucleus": "197Au"}, "method": {"name": "r²SCAN", "program": "dft", "known_error": "Those of linear gold(I) were 11 to 38% too small, and those of square-planar gold(III) up to 1.9 mm/s off, most of all where the measured one is near zero."}, "notes": ["Spin–orbit coupling is left out, which can move the gradients at and beside Au. In our tests it moved some heavy elements' by next to nothing, and Bi's in Bi₂Se₃ by over half."], "structure": {"cell": {"a": 5.335, "b": 13.299, "c": 5.346}, "sites": [["Pd", "4a", 0, 0, 0.25], ["Pd", "8j", 0.2306, 0.3196, 0], ["Au", "4b", 0.5, 0, 0.25], ["Ga", "8j", 0.221, 0.1369, 0]], "relaxed_in": "r²SCAN", "starting_structure": "a calculated one from the Alexandria database"}, "values": {"sites": {"Au": {"isomer_shift_mm_per_s": null, "quadrupole_splitting_mm_per_s": 1.51, "Vzz_1e21_V_per_m2": 13.9, "asymmetry": 0.36, "Vzz_axis": "along b"}}}, "ground_state": {"method": "r²SCAN", "program": "dft", "energy_above_hull_meV_per_atom": 73, "magnetic_order": "none"}, "notes_on_the_results": {"notes": ["The parameters are for atoms at rest. Velocities are for the γ ray of 77.3 keV. The splitting has the sign of eQVzz, for the ground level's tabulated quadrupole moment Q of +547 mb (Stone, IAEA, INDC(NDS)-0833, 2021).", "At Au the isomer shift comes out as +1.43 mm/s.", "By Löwdin's projections in the DFT code, Au's d orbitals hold 9.62 electrons, and dxy + dx²−y² − (dxz + dyz)/2 − dz² is 0.00, with z along the axis of Vzz. These counts move charge from anions to cations, so they compare only between sites with like neighbours, and to about 0.03 electron. A positive imbalance makes Vzz more positive, but uneven p orbitals, which aren't counted, often outweigh it.", "The isomer shift is against a source in Pt, from the density at the nucleus by a straight line that is fitted to the measured shifts of 12 sites. It misses those by nearly a fifth of their range, so the shift isn't given as a value."]}, "run_times": {"this_property": ["r²SCAN single point with electric field gradients (12 atoms, 960 k-points): 48 s on 4 vCPUs (Intel Xeon).", "r²SCAN single point with electric field gradients on a coarser k-mesh as a check (12 atoms, 480 k-points): 91 s on 4 vCPUs (Intel Xeon).", "r²SCAN single point (12 atoms, 480 k-points): 22 s on 16 vCPUs (Intel Xeon).", "Together these used 15 vCPU-minutes."]}}